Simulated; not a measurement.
{"formula": "LuMo6S8", "space_group": "R-3", "property": "plasma frequency and Fermi velocity", "method": {"name": "r²SCAN", "program": "The DFT code and BoltzTraP2 26.3.1", "known_error": "In our tests on 28 metals, its plasma frequencies missed the measured ones by 13% in the median and were mostly too high, most of all in the magnets Fe and FeSn, at 1.7 and 2.6 times the measured."}, "notes": ["BoltzTraP2 interpolated the bands from 342 irreducible k-points. The sums over the Fermi surface are at 300 K, without spin–orbit coupling. The plasma frequency is Drude's, unscreened. All electrons are taken to have one mean free path λ, which isn't calculated. Correlations that make electrons heavier are left out."], "values": {"plasma_frequency_eV": 1.51, "rms_fermi_velocity_1e5_m_per_s": 2.12, "resistivity_times_mean_free_path_1e-16_ohm_m2": 46.8, "lowest_plasma_frequency_eV": 1.03, "highest_plasma_frequency_eV": 2.17, "resistivity_times_mean_free_path_along_best_axis_1e-16_ohm_m2": 22.5, "resistivity_times_mean_free_path_along_worst_axis_1e-16_ohm_m2": 102}, "structure": {"cell": {"a": 9.124, "c": 11.222}, "sites": [["Lu", "3a", 0, 0, 0], ["Mo", "18f", 0.0187, 0.1759, 0.4015], ["S", "6c", 0, 0, 0.2355], ["S", "18f", 0.0032, 0.6209, 0.7484]], "relaxed_in": "r²SCAN", "starting_structure": "a calculated one from the Materials Project"}, "ground_state": {"method": "r²SCAN", "program": "dft", "energy_above_hull_meV_per_atom": 0, "magnetic_order": "none"}, "notes_on_the_results": {"notes": ["The plasma frequency is 1.03 eV in the ab plane and 2.17 along c, with a root mean square of 1.51. On their own k-mesh, these sums have 0.35 states per eV and atom at the Fermi level.", "The resistivity times λ is 102 × 10⁻¹⁶ Ω m² in the ab plane and 22.5 along c, with a harmonic mean of 46.8.", "The remaining notes are on the crystal's structure and ground state.", "The ground state's Fermi level lies about 0.2 eV below a gap of about 1.1 eV, with 1 hole between them for every 15 atoms."]}, "run_times": {"this_property": ["r²SCAN single point with band energies, 5 runs (15 atoms, 196 k-points): from 9 s (bands at 46 k-points) to 31 s (bands at 320 k-points) on 16 vCPUs (AMD EPYC), summing to 1.7 min.", "BoltzTraP2, band interpolation and Boltzmann transport, 3 runs (15 atoms, 4 bands): from 3 s (46 irreducible k-points) to 4 s (342 irreducible k-points) on 4 vCPUs (Intel Xeon), summing to 10 s.", "Together these used 27 vCPU-minutes."]}}